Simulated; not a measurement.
{"formula": "K2HgZn2H6", "space_group": "P-1", "property": "refractive index and optical absorption", "method": {"name": "r²SCAN by independent particles, moved to HSE06's gap, without excitons, local fields, phonons or spin–orbit coupling", "program": "dft", "known_error": "In our tests on 54 crystals with direct gaps over 1.2 eV, it missed the refractive index measured below the gap by 3% on average, while Abbe numbers were about a quarter too high, and absorption near the edge was often only half the measured."}, "notes": ["If p, d or f levels of Hg form a band edge, spin–orbit coupling mixes them, which can brighten a weak or forbidden transition, though not one that parity forbids, and can shrink the spread between polarisations.", "The onsets share the error of HSE06's gap. In our tests on 150 semiconductors to which it gave 1 to 4 eV, HSE06 missed the measured gap by 0.3 eV on average, and was up to about 1 eV too narrow in ionic ones.", "Coordinates of k are in the reciprocal axes of the conventional cell.", "The remaining notes are on the crystal's structure and ground state.", "The gap in r²SCAN is typically 20 to 30% too narrow, by our tests.", "With spin–orbit coupling a gap in r²SCAN is usually too narrow, so it needn't be nearer the real one than the gap without."], "caution": "Some of these results are doubtful; see the notes after them.", "structure": {"cell": {"a": 5.16, "b": 6.45, "c": 6.972, "alpha": 100.78, "beta": 103.69, "gamma": 106.96}, "sites": [["K", "2i", 0.4395, 0.7022, 0.2588], ["Hg", "1a", 0, 0, 0], ["Zn", "2i", 0.1739, 0.6394, 0.6653], ["H", "2i", 0.1784, 0.4218, 0.4621], ["H", "2i", 0.2054, 0.5369, 0.8576], ["H", "2i", 0.3809, 0.8659, 0.6492]], "relaxed_in": "r²SCAN", "starting_structure": "a calculated one from the Alexandria database"}, "values": {"refractive_index_at_long_wavelengths": 1.83, "electronic_permittivity": 3.36, "refractive_index_at_589_nm": 1.91, "refractive_index_at_589_nm_by_polarisation": {"at 40° from b": 1.85, "nearly perpendicular to the bc plane": 1.87, "at 51° from c": 2.01}, "birefringence_at_long_wavelengths": 0.122, "birefringence_at_589_nm": 0.16, "abbe_number": 15, "onset_of_direct_absorption_at_1_per_μm_eV": 4.05, "onset_above_band_gap_eV": 0.46, "onset_of_direct_absorption_at_10_per_μm_eV": 4.15, "direct_absorption_at_589_nm_per_μm": 0, "efficiency_of_an_ideal_solar_cell_0.5_μm_thick_by_direct_absorption_percent": 0.0}, "ground_state": {"method": "r²SCAN", "program": "dft", "energy_above_hull_meV_per_atom": 47, "magnetic_order": "none"}, "notes_on_the_results": {"notes": ["Every transition is moved up by 0.50 eV, which makes the least direct gap 4.05 eV, as in HSE06. The band gap in HSE06 is 3.60 eV, and without phonons nothing is absorbed between the two.", "The transition across r²SCAN's least direct gap, at a point near k = (0.08, 0, −0.33), is weak: its Kane energy 2|p|²/m is 0.73 eV, as a mean over polarisations. The first transition at that point whose mean Kane energy is 1 eV or more lies 0.71 eV higher. But absorption is strong just above that gap, so the transition across the least direct gap doesn't describe the edge.", "Some polarisation reaches 1 per μm at 4.05 eV, and at 4.32 eV all of them do, a spread of 0.27 eV. The first polarisation lies at 30° from b and the last nearly perpendicular to the bc plane, 86° apart.", "Up to 11 eV, the mean ε₂, smoothed by 0.1 eV, has peaks of 6.2 at 5.4 eV, 4.0 at 6.8 eV and 2.1 at 9.4 eV.", "Spin–orbit coupling, which is left out, narrows the least direct gap by 0.13 eV, and may move the onsets by as much."]}, "run_times": {"this_property": ["HSE06 single point with band energies (11 atoms, 36 k-points, bands at 10 k-points): 27 s on 16 vCPUs (Intel Xeon).", "r²SCAN single point with independent-particle optics (11 atoms, 96 k-points, 24-point k-mesh for the optics, 75 bands, k·p interpolation between the k-points): 71 s on 4 vCPUs (Intel Xeon).", "r²SCAN single point with independent-particle optics (11 atoms, 96 k-points, 1 k-point for the optics, 23 empty bands): 31 s on 4 vCPUs (Intel Xeon).", "Together these used 14 vCPU-minutes."]}}